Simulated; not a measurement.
{"material": "amorphous Si₉₀Al₁₀ oxynitride with 20% N", "nominal_atomic_percent": {"Al": 3.61, "N": 12.79, "O": 51.15, "Si": 32.46}, "how_its_cells_were_made": "The learned potential PET-MAD-S 1.6 cooled 6 melts of about 99 atoms (starting temperature 4100 to 4400 K) at 91 to 98 K/ps, with its pressure corrected to DFT's, to 45% of their starting temperature, and then to 300 K in a few ps. VASP, in r²SCAN+rVV10 without spin, then relaxed each glass's atoms and volume at 0 K. Springs kept the hot anions from pairing. So fast a quench leaves more disorder than a real glass has, and the composition may really crystallise or unmix.", "cell": "Number 1 of 6. One cell's values scatter about the glass's.", "atoms_in_the_cell": {"Al": 3, "N": 13, "O": 51, "Si": 33}, "structure": {"method": "A learned potential's quench, last relaxed in r²SCAN+rVV10 by our DFT code.", "cubic_cell_side_angstrom": 11.247, "positions_angstrom": {"Al": [[3.05, 9.68, 7.89], [9.19, 2.74, 9.06], [5.85, 7.47, 9.36]], "N": [[0.31, 10.14, 3.64], [6.57, 5.7, 9.52], [2.29, 0.64, 2.29], [11.16, 6.62, 9.06], [3.46, 10.12, 3.61], [9.52, 8.5, 5.04], [2.32, 0.34, 5.24], [1.6, 11.22, 10.97], [10.61, 9.81, 1.08], [8.87, 1.66, 7.62], [4.01, 10.38, 9.32], [6.56, 2.52, 6.18], [9.29, 2.71, 10.9]], "O": [[5.97, 8.27, 7.77], [6.27, 0.6, 8.16], [5.74, 3.23, 4.08], [10.86, 7.19, 0.33], [4.68, 4.92, 5.73], [0.55, 7.68, 5.2], [4.28, 9.81, 6.39], [7.48, 1.25, 3.79], [2.12, 8.87, 10.9], [5.71, 0.65, 10.74], [11.16, 9.3, 9.76], [6.7, 5.51, 4.56], [5.17, 0.57, 4.93], [4.18, 1.84, 9.02], [6.88, 9.35, 5.37], [6.64, 8.38, 10.59], [5.99, 8.1, 1.98], [11.09, 0.65, 6.32], [9.55, 2.21, 4.92], [7.09, 10.26, 1.09], [2.33, 3.64, 9.36], [1.98, 8.32, 8.23], [7.23, 3.09, 8.83], [1.69, 2.21, 7.23], [10.68, 7.72, 2.75], [1.94, 6.24, 10.81], [10.68, 8.65, 7.42], [7.44, 1.53, 1.13], [0.56, 2.28, 0.79], [9.99, 0.98, 2.61], [3.49, 7.48, 1.26], [5.0, 7.56, 5.39], [7.05, 4.91, 6.89], [9.97, 6.22, 6.65], [0.35, 4.4, 7.62], [1.85, 10.89, 7.71], [9.14, 4.62, 8.58], [3.94, 10.23, 0.8], [4.47, 6.26, 3.27], [3.1, 2.13, 0.17], [8.49, 8.01, 1.18], [4.16, 7.41, 9.87], [11.19, 2.6, 9.34], [11.2, 4.63, 11.02], [5.44, 5.89, 0.79], [8.72, 11.06, 5.72], [8.83, 10.05, 3.26], [4.72, 3.96, 10.51], [7.13, 4.05, 0.43], [8.8, 3.21, 2.4], [5.21, 0.62, 2.14]], "Si": [[1.84, 1.32, 0.79], [1.41, 0.72, 6.63], [10.21, 10.65, 2.6], [8.4, 9.74, 4.86], [8.17, 2.93, 0.9], [1.16, 3.2, 8.34], [7.36, 4.73, 8.41], [10.43, 7.69, 6.17], [7.02, 8.66, 0.85], [5.19, 6.1, 4.71], [5.07, 0.5, 9.27], [10.06, 8.14, 1.32], [0.54, 9.9, 11.09], [0.42, 8.24, 8.61], [8.92, 1.95, 3.44], [5.98, 4.89, 10.92], [6.34, 0.41, 0.96], [1.85, 10.94, 3.7], [3.9, 10.87, 5.09], [10.91, 3.06, 10.96], [3.61, 2.92, 10.08], [4.88, 6.92, 1.88], [0.35, 6.13, 10.63], [9.57, 1.12, 6.17], [6.2, 4.17, 5.53], [10.47, 5.49, 7.99], [7.16, 1.88, 7.6], [3.83, 11.03, 2.21], [10.99, 8.55, 4.08], [6.2, 1.81, 4.65], [3.03, 7.4, 10.97], [3.06, 10.29, 10.7], [5.69, 8.69, 6.27]]}}, "density": {"method": "The volume that VASP's r²SCAN+rVV10 gave after the learned potential's quench.", "known_error": "It was 4% from the measured density (root mean square) in 45 oxide glasses and dense films.", "g_per_cm3": 2.34}, "thermal_conductivity": {"method": "Calculated by the harmonic theory of Allen and Feldman, in r²SCAN+rVV10 without spin, by our plane-wave PAW DFT code. That relaxed the cell's atoms again at its volume, to 0.003 eV/Å, and found its force constants by perturbation theory, at 500 eV and Γ. They were interpolated to 4×4×4 wavevectors, with the long-ranged forces of the Born charges. A mode's diffusivity sums its couplings to the others by the heat flux, and we gave that sum's delta function a Gaussian's standard deviation of 1.6 meV, which is four spacings of the lower half of the modes. The modes have Bose–Einstein statistics, and the structure is frozen at every temperature. Anharmonicity, the long free paths of sound waves, any electrons' heat and a film's interfaces are left out.", "known_error": "It usually reads low, and it failed its check on films. For about 55 bulk oxide glasses at room temperature, it gave a median 0.8 of the measured value, and 0.65 to 1.1 for eight in ten. About a quarter of those were measured as diffusivities, which we multiplied by our own heat capacities. For 19 oxide and nitride films the median was 0.8 too, but that range was 0.5 to 1.6, and it predicted the changes between one laboratory's films no better than assuming none. In–Zn and In–Ga–Zn oxides read 0.45 to 0.75, and no oxide of Hf or Zr could be checked. Other temperatures are nearly unchecked, and the cold values can be much lower still, as Si₃N₄'s was at 100 K.", "at_300_k_w_per_m_k": 1.0, "along_x_y_and_z_at_300_k_w_per_m_k": [1.01, 0.957, 1.03], "by_temperature_w_per_m_k": {"100 K": 0.458, "150 K": 0.666, "200 K": 0.814, "250 K": 0.92, "300 K": 1.0, "400 K": 1.11, "500 K": 1.17, "600 K": 1.22}}, "dielectric_response": {"method": "Perturbation theory in r²SCAN+rVV10 by our DFT code, on a shifted 2×2×2 mesh, with the ions' part from the harmonic modes at Γ. One soft mode can dominate that part in a cell.", "known_error": "These weren't themselves checked against measurements. In 356 oxide cells both constants were a median 2% above those of a method in VASP, whose static constant erred by about 25% against measured oxides. That one was 1.6 to 1.8 times too high for five of nine films with much La or Zr, and only 0.4 to 0.6 of the four highest measured constants, those of Nb₂O₅, SrTa₂O₆, LaLuO₃ and a bismuth borate.", "electronic_dielectric_constant": 2.42, "static_dielectric_constant": 4.56, "mean_born_charges_e": {"Al": 2.71, "N": -1.98, "O": -1.7, "Si": 3.16}}, "run_times": ["r²SCAN+rVV10 relaxation, perturbation theory with a field and Allen–Feldman sums in our DFT code (100 atoms): 423 s on 16 vCPUs (AMD EPYC)."]}